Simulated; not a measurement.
{"formula": "Lu2Cu2O5", "space_group": "Pna2_1", "property": "Bader charges", "method": {"name": "r²SCAN, with Bader's analysis of the density", "program": "our DFT code", "known_error": "In our tests on over 100 crystals, our DFT code's and VASP's mean charges of an element differed by 0.01 e in the median, and by about 0.3 e at most, in perchlorates, where our DFT code's match a calculation with all the electrons."}, "notes": ["Sites are numbered by element in the order of the structure's list, and are given only where an element's atoms differ by 0.05 e or more.", "A Bader charge is not an oxidation state: in a salt it's usually smaller, and in an alloy it also counts how the atoms share the space.", "Our own script averages the atoms' charges, and gives any maximum of the density on a bond between two like atoms of a non-metal or metalloid to those atoms.", "The remaining notes are on the crystal's structure and ground state.", "r²SCAN can choose the wrong magnetic order, or give one to a crystal that really has none."], "caution": "The crystal's structure or ground state is in some doubt; see the notes after the results.", "values": {"mean_charges_e": {"Lu": 2.21, "Cu": 1.11, "O": -1.33}, "charges_of_unlike_sites_e": {"O1": -1.3, "O2": -1.38, "O3": -1.28, "O4": -1.3, "O5": -1.38}, "mean_basin_volumes_Å3": {"Lu": 11.9, "Cu": 11.0, "O": 13.3}}, "structure": {"cell": {"a": 10.689, "b": 3.404, "c": 12.34}, "sites": [["Lu", "4a", 0.0423, 0.2174, 0], ["Lu", "4a", 0.208, 0.2168, 0.3288], ["Cu", "4a", 0.0112, 0.3436, 0.7173], ["Cu", "4a", 0.2382, 0.1516, 0.612], ["O", "4a", 0.0712, 0.2806, 0.5665], ["O", "4a", 0.076, 0.724, 0.3572], ["O", "4a", 0.1248, 0.3255, 0.1645], ["O", "4a", 0.1782, 0.2139, 0.7633], ["O", "4a", 0.1743, 0.7193, 0.9723]], "relaxed_in": "r²SCAN", "starting_structure": "a measured one from the Crystallography Open Database"}, "ground_state": {"method": "r²SCAN", "program": "our DFT code", "energy_above_hull_meV_per_atom": 33, "magnetic_order": "antiferromagnetic"}, "notes_on_the_results": {"notes": ["The remaining notes are on the crystal's structure and ground state.", "Without a U, the gap in r²SCAN of a compound with moments on an open d shell can be several times too narrow."]}, "run_times": {"this_property": ["Our DFT code, r²SCAN single point with Bader charges (36 atoms, 108 k-points, spin-polarised): 2.6 min on 16 vCPUs (AMD EPYC)."]}}